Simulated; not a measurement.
{"formula": "WMoNi6", "space_group": "Pmm2", "property": "relaxed structure and formation energy", "method": {"name": "r²SCAN", "program": "dft", "known_error": "On alloys and other crystals with few anions or none in our tests, it missed measured formation enthalpies by 0.05 eV per atom and volumes by 1.5% on average. Its competing phases and elements may have used any of our builds. Put on one zero, their energies agreed within 0.13 meV per atom in nine of ten, but about one magnetic run in fifty ended in another state."}, "notes": ["A learned potential took the relaxation's first steps, and DFT finished it. No distortion of lower symmetry was looked for, except any that an order of spins or orbitals brings, so the crystal may be unstable against one.", "The values with spin–orbit coupling rest on a further run, with no atom moved. All the others leave it out.", "The hull is built from a list of measured and predicted phases of these elements, in the same method. Most of those were relaxed by a learned potential and then loosely by DFT, which in a few left the potential's cell as it was.", "In our tests the cohesive energies of 22 transition metals missed by 0.4 eV per atom on average, and a compound carries its elements' errors in proportion.", "The states at the Fermi level are averaged over about 0.1 eV.", "A label such as Ni1 counts that element's sites, in the structure's order.", "The formation energy is relative to bcc W, bcc Mo and ferromagnetic fcc Ni.", "Our list of phases has no other structure of this formula, so none was compared."], "values": {"formation_energy_eV_per_atom": -0.062, "energy_above_hull_meV_per_atom": 0, "cohesive_energy_eV_per_atom": 5.25, "band_gap_eV": 0.0, "states_at_fermi_level_per_eV_per_atom": 0.68, "unenhanced_sommerfeld_coefficient_mJ_per_K2_per_mol_of_atoms": 1.59, "density_g_per_cm3": 11.35, "volume_Å3_per_atom": 11.56, "magnetic_order": "none", "formation_energy_with_spin_orbit_eV_per_atom": -0.059, "band_gap_with_spin_orbit_eV": 0.0, "states_at_fermi_level_with_spin_orbit_per_eV_per_atom": 0.68, "dimensions_of_bonding": 3, "is_polar": true, "nearest_neighbours_Å": {"Ni–Ni": 2.47, "Mo–Ni": 2.49, "W–Ni": 2.49}, "neighbours": {"W": "12 Ni at 2.49 to 2.57 Å [anticuboctahedron]", "Mo": "12 Ni at 2.49 to 2.57 Å [anticuboctahedron]", "Ni1": "2 W at 2.49 Å, 8 Ni (2 at 2.51, 2 at 2.55 and 4 at 2.57 Å) and 2 Mo at 2.53 Å [anticuboctahedron]", "Ni2": "2 Mo at 2.49 Å, 8 Ni (2 at 2.51, 2 at 2.56 and 4 at 2.57 Å) and 2 W at 2.53 Å [anticuboctahedron]", "Ni3": "8 Ni at 2.47 to 2.57 Å, 2 W at 2.52 and 2.56 Å and 2 Mo at 2.57 Å [anticuboctahedron]", "Ni4": "8 Ni at 2.48 to 2.57 Å, 2 Mo at 2.52 and 2.56 Å and 2 W at 2.57 Å [anticuboctahedron]"}, "shortest_distances_of_other_pairs_Å": {"W–Mo": 3.53}, "lowest_mixture_of_other_formulas": [{"formula": "MoNi3", "space_group": "Pmmn", "share_of_atoms": 0.5, "formation_energy_eV_per_atom": -0.054, "structure_is_from": "the Materials Project"}, {"formula": "WNi3", "space_group": "Pmmn", "share_of_atoms": 0.5, "formation_energy_eV_per_atom": -0.068, "structure_is_by_analogy": true}], "energy_above_that_mixture_meV_per_atom": -1}, "structure": {"cell": {"a": 4.202, "b": 4.98, "c": 4.418}, "sites": [["W", "1a", 0, 0, 0], ["Mo", "1d", 0.5, 0.5, 0.3085], ["Ni", "1b", 0, 0.5, 0.9886], ["Ni", "1c", 0.5, 0, 0.3197], ["Ni", "2g", 0, 0.252, 0.4948], ["Ni", "2h", 0.5, 0.2485, 0.8135]], "relaxed_in": "r²SCAN", "before_relaxation": {"source": "a calculated one from the Open Quantum Materials Database", "space_group": "Pmm2", "cell": {"a": 4.229, "b": 5.025, "c": 4.455}, "sites": [["W", "1a", 0, 0, 0], ["Mo", "1d", 0.5, 0.5, 0.3114], ["Ni", "1b", 0, 0.5, 0.9906], ["Ni", "1c", 0.5, 0, 0.3205], ["Ni", "2g", 0, 0.2518, 0.4955], ["Ni", "2h", 0.5, 0.2486, 0.8156]]}}, "notes_on_the_results": {"notes": ["The relaxed crystal is itself among the listed phases, one from OQMD.", "No lower state came from starting with parallel or opposed spins."]}, "run_times": {"relaxation_and_ground_state": ["The learned potential PET-OMat, first guess at the structure, which DFT may not use (8 atoms): 16 s on 4 vCPUs (AMD EPYC).", "r²SCAN single point, 8 runs (8 atoms): from 14 s (360 k-points, light settings) to 34 s (896 k-points) on 4 vCPUs (AMD EPYC), summing to 3.0 min.", "r²SCAN single point, 4 runs (16 atoms, spin-polarised, light settings): from 14 s (192 k-points) to 18 s (168 k-points) on 16 vCPUs (AMD EPYC), summing to 63 s.", "r²SCAN relaxation (8 atoms, 420 k-points, 5 steps): 11 s on 16 vCPUs (AMD EPYC).", "r²SCAN single point with band energies (8 atoms, 490 k-points, bands at 390 k-points): 16 s on 16 vCPUs (AMD EPYC).", "r²SCAN single point with density of states (8 atoms, 216 k-points, 1,728-point k-mesh for the density of states): 29 s on 4 vCPUs (AMD EPYC).", "r²SCAN+SOC single point with density of states (8 atoms, 216 k-points, 1,728-point k-mesh for the density of states): 39 s on 16 vCPUs (AMD EPYC).", "Together these used 49 vCPU-minutes."]}}